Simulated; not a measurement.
{"material": "amorphous Hf₅₉Si₂₆Sc₁₅ oxynitride with 43% N", "family": "amorphous high-κ oxides", "design": {"base": "Hf", "second": "Sc", "second_percent": 15, "third": "Si", "third_percent": 26, "fourth": null, "fourth_percent": 0, "nitrogen": 43}, "nominal_atomic_percent": {"Hf": 22.83, "N": 26.36, "O": 34.94, "Sc": 5.8, "Si": 10.06}, "method": "One cell of this glass, which learned potentials quenched from the melt and DFT then relaxed. One cell's values scatter about the glass's. Springs kept the hot anions from pairing. So fast a quench leaves more disorder than a real glass has, and the composition may really crystallise or unmix. VASP then calculated the cells in r²SCAN+rVV10 at one k-point, without spin. A cell counts as relaxed if no force is over 0.15 eV/Å. A learned potential proposes how the ions follow a strain or a field, and directions in which it slides are pinned. That can leave one cell's modulus a fifth too high. The moduli are Voigt's averages, an upper bound. Neighbours are counted within 1.32 times the cation's usual distance to its three nearest anions, and their means are over the cations. The mean bond length averages each kind of bond's median. The formation energy is from the elements' crystals and molecules, whose runs had their own cutoff and k-meshes, with no correction. The electrons' responses are plain r²SCAN's. The spectrum is of independent electrons on a finer mesh, with the empty bands raised by HSE06's shift. Tauc's line is fitted where α is 30,000 to 200,000 per cm, and no gap is given where it ends well below the cells' lowest transitions. The index is at 633 nm, from ε∞ in a finite field, with that spectrum's dispersion.", "check_against_measurements": {"summary": "Against measurements on dense films and bulk glasses of oxides and oxynitrides, this method's mean error, and its root-mean-square error in a change, were: density 1% low and 5% (45 cases); Young's modulus 18% low and 21% (29 cases); index 1% high and 3% (34 cases); dielectric constant κ 3% low and 37% (76 cases); Tauc gap 13% low and 23% (31 cases, and 1 with no value). Over amorphous materials of all sorts, they were 1% high and 2% for 50 bond lengths, and 1% high and 13% for 53 coordination numbers. No formation energy or thermal conductivity was compared.", "properties": {"density": {"bar": "met", "least_change_taken_as_resolved": "12%"}, "Young's modulus": {"bar": "missed, with an error in a change of 21% (23% among films), against a bar of 11% and 64% for predicting no change", "least_change_taken_as_resolved": "26%"}, "refractive index": {"bar": "missed, with an error in a change of 4.1% among films, against a bar of 3.5% and 19% for predicting no change", "least_change_taken_as_resolved": "7%"}, "dielectric constant κ": {"bar": "missed, with an error in a change of 37% (45% among films), against a bar of 15% and 90% for predicting no change", "least_change_taken_as_resolved": "57%"}, "Tauc gap": {"bar": "missed, with an error in a change of 23%, against a bar of 9% and 39% for predicting no change", "least_change_taken_as_resolved": "26%"}, "mean bond length": {"bar": "missed, with an error in a change of 2.7% among films, against a bar of 2% and 22% for predicting no change", "least_change_taken_as_resolved": "4%"}, "mean coordination number": {"bar": "missed, with an error in a change of 13% (15% among films), against a bar of 10% and 69% for predicting no change", "least_change_taken_as_resolved": "17%"}}}, "atoms_in_the_cell": {"Hf": 22, "N": 26, "O": 34, "Sc": 6, "Si": 10}, "density_g_per_cm3": 7.129, "youngs_modulus_gpa": 150.358, "mean_coordination": 5.421, "mean_bond_length_angstrom": 2.049, "formation_energy_ev_per_atom": -2.644, "static_dielectric_constant": 16.872, "refractive_index": 2.206, "tauc_gap_ev": 3.835, "bulk_modulus_gpa": 123.96, "shear_modulus_gpa": 57.926, "electronic_dielectric_constant": 4.648, "hse06_gap_between_levels_at_gamma_ev": 3.685, "failures": [], "structure_from_the_learned_potential": {"cubic_cell_side_angstrom": 10.796, "positions_angstrom": {"Hf": [[9.744, 0.145, 9.647], [7.226, 3.147, 2.307], [10.639, 3.185, 3.612], [7.796, 8.013, 3.596], [5.218, 5.684, 3.025], [0.922, 8.168, 2.831], [8.053, 4.13, 9.252], [5.494, 2.313, 7.669], [2.326, 5.452, 4.213], [6.29, 0.445, 5.205], [10.371, 6.503, 4.925], [6.508, 9.85, 8.322], [3.972, 8.284, 4.17], [9.607, 9.446, 5.99], [5.793, 0.079, 1.992], [4.419, 7.721, 10.559], [4.787, 4.42, 10.704], [8.017, 4.804, 5.893], [9.117, 7.333, 8.319], [3.051, 2.465, 5.576], [10.107, 5.679, 1.446], [2.226, 2.266, 9.224]], "N": [[3.5, 2.465, 7.614], [9.961, 8.597, 3.869], [10.35, 7.7, 6.647], [8.286, 6.772, 1.973], [3.308, 2.929, 0.116], [2.563, 9.616, 2.943], [3.441, 6.663, 2.991], [6.75, 1.647, 0.927], [8.268, 5.599, 7.849], [3.932, 1.306, 2.543], [2.892, 0.513, 5.256], [6.798, 4.298, 4.099], [10.095, 10.694, 1.201], [9.862, 4.421, 5.094], [4.143, 4.609, 4.73], [1.071, 3.827, 8.73], [7.805, 10.297, 10.052], [5.147, 2.154, 5.393], [5.026, 10.122, 3.896], [7.223, 1.062, 6.943], [0.465, 5.831, 3.066], [9.843, 0.511, 7.507], [8.34, 1.979, 9.34], [5.625, 6.559, 0.953], [2.244, 0.355, 0.584], [4.676, 9.627, 0.861]], "O": [[9.244, 3.786, 2.196], [1.729, 0.46, 8.147], [8.086, 8.887, 7.441], [5.383, 3.997, 1.856], [1.77, 3.465, 4.177], [1.07, 5.695, 0.219], [7.923, 9.876, 4.796], [0.738, 10.112, 6.045], [8.018, 7.253, 10.248], [5.973, 3.677, 9.21], [0.907, 2.154, 6.303], [3.439, 8.288, 6.082], [5.146, 10.384, 6.865], [2.46, 8.345, 0.628], [3.752, 5.908, 9.942], [5.872, 7.41, 3.982], [7.194, 1.338, 3.46], [7.369, 4.758, 0.312], [0.307, 1.577, 10.243], [8.305, 6.659, 5.063], [2.221, 8.459, 8.514], [8.993, 3.215, 7.241], [5.42, 8.408, 9.024], [10.161, 8.933, 9.589], [7.538, 9.554, 2.152], [0.256, 6.414, 8.76], [10.014, 1.411, 4.025], [1.546, 7.487, 4.667], [1.334, 5.515, 6.099], [5.769, 0.889, 9.222], [6.206, 4.06, 6.641], [10.625, 7.745, 1.11], [1.2, 2.136, 1.908], [9.767, 4.674, 10.287]], "Sc": [[8.862, 8.806, 0.669], [8.97, 0.083, 3.076], [3.18, 10.06, 7.011], [0.216, 3.938, 6.847], [1.076, 7.834, 10.056], [1.664, 7.435, 6.908]], "Si": [[5.543, 3.769, 5.122], [2.884, 1.855, 1.348], [0.47, 5.024, 9.668], [8.588, 1.673, 7.619], [3.046, 9.784, 1.242], [0.657, 0.67, 6.932], [7.264, 6.384, 0.658], [3.467, 0.154, 3.732], [7.109, 1.086, 10.205], [0.628, 0.892, 0.918]]}}, "structure_relaxed_by_dft": {"cubic_cell_side_angstrom": 10.785, "positions_angstrom": {"Hf": [[9.721, 0.136, 9.66], [7.215, 3.162, 2.275], [10.625, 3.19, 3.615], [7.766, 8.018, 3.617], [5.196, 5.684, 3.009], [0.957, 8.106, 2.791], [8.066, 4.109, 9.245], [5.499, 2.33, 7.659], [2.313, 5.442, 4.215], [6.298, 0.455, 5.183], [10.353, 6.508, 4.917], [6.504, 9.839, 8.298], [3.945, 8.28, 4.161], [9.615, 9.443, 5.984], [5.804, 0.066, 1.977], [4.387, 7.708, 10.525], [4.785, 4.436, 10.678], [8.001, 4.82, 5.898], [9.107, 7.33, 8.307], [3.062, 2.47, 5.566], [10.059, 5.657, 1.441], [2.236, 2.267, 9.212]], "N": [[3.506, 2.496, 7.607], [9.965, 8.56, 3.86], [10.35, 7.698, 6.641], [8.249, 6.78, 1.986], [3.312, 2.939, 0.114], [2.562, 9.604, 2.942], [3.416, 6.66, 2.952], [6.72, 1.653, 0.921], [8.262, 5.59, 7.844], [3.926, 1.324, 2.564], [2.893, 0.507, 5.265], [6.799, 4.293, 4.073], [10.076, 10.703, 1.178], [9.847, 4.424, 5.1], [4.134, 4.601, 4.711], [1.095, 3.834, 8.718], [7.777, 10.276, 10.059], [5.159, 2.158, 5.398], [5.028, 10.11, 3.892], [7.222, 1.042, 6.944], [0.454, 5.803, 3.054], [9.854, 0.509, 7.509], [8.325, 1.962, 9.333], [5.602, 6.525, 0.902], [2.248, 0.371, 0.588], [4.666, 9.607, 0.858]], "O": [[9.235, 3.767, 2.189], [1.765, 0.45, 8.153], [8.084, 8.879, 7.423], [5.364, 4.002, 1.838], [1.755, 3.456, 4.191], [1.067, 5.697, 0.241], [7.926, 9.87, 4.777], [0.768, 10.075, 6.069], [8.023, 7.22, 10.235], [5.987, 3.702, 9.196], [0.921, 2.151, 6.329], [3.439, 8.276, 6.087], [5.157, 10.371, 6.853], [2.425, 8.344, 0.649], [3.716, 5.899, 9.911], [5.844, 7.406, 3.957], [7.191, 1.336, 3.443], [7.397, 4.726, 0.351], [0.319, 1.578, 10.205], [8.281, 6.664, 5.064], [2.232, 8.433, 8.533], [8.977, 3.219, 7.255], [5.404, 8.402, 9.008], [10.133, 8.919, 9.58], [7.527, 9.553, 2.145], [0.242, 6.405, 8.76], [10.007, 1.407, 4.037], [1.567, 7.478, 4.655], [1.327, 5.517, 6.095], [5.755, 0.89, 9.203], [6.187, 4.084, 6.624], [10.588, 7.728, 1.106], [1.183, 2.161, 1.902], [9.769, 4.652, 10.275]], "Sc": [[8.83, 8.779, 0.675], [8.976, 0.09, 3.073], [3.198, 10.033, 7.019], [0.216, 3.934, 6.848], [1.052, 7.821, 10.058], [1.66, 7.43, 6.904]], "Si": [[5.545, 3.774, 5.101], [2.886, 1.869, 1.356], [0.489, 5.02, 9.672], [8.588, 1.663, 7.613], [3.039, 9.779, 1.244], [0.681, 0.657, 6.945], [7.25, 6.362, 0.66], [3.467, 0.158, 3.739], [7.086, 1.08, 10.196], [0.627, 0.912, 0.907]]}}, "run_times": ["melt and quench on the learned potential PET-MAD-S 1.6 (with VASP's single points, to correct its pressure), 6 runs (98 to 101 atoms): 7,157 to 10,677 s each on 4 vCPUs (AMD EPYC).", "r²SCAN+rVV10 relaxation in VASP, 6 runs (98 to 101 atoms): 538 to 3,297 s each on 16 vCPUs (AMD EPYC, Intel Xeon).", "r²SCAN response to a field in VASP, 4 runs (98 to 101 atoms): 1,548 to 2,586 s each on 16 vCPUs (AMD EPYC).", "r²SCAN+rVV10 force constants in VASP, 4 runs (98 to 101 atoms): 550 to 1,230 s each on 16 vCPUs (AMD EPYC, Intel Xeon).", "r²SCAN+rVV10 elastic constants in VASP, 6 runs (98 to 101 atoms): 899 to 1,800 s each on 16 vCPUs (AMD EPYC, Intel Xeon).", "HSE06 levels in VASP, 4 runs (98 to 101 atoms): 154 to 273 s each on 16 vCPUs (AMD EPYC, Intel Xeon).", "r²SCAN optical spectrum in VASP, 4 runs (98 to 101 atoms): 875 to 1,099 s each on 16 vCPUs (AMD EPYC)."]}